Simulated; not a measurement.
{"formula": "Pt7Ga2Sn", "space_group": "I4/mmm", "property": "optical response and colour of a metal", "method": {"name": "r²SCAN", "program": "dft", "known_error": "In our tests on 21 metals, its reflectance near 633 nm missed the measured one by 4 percentage points in the median, but by 19 to 28 in copper, TiN and AuAl₂, and in an earlier test by 38 in VN."}, "notes": ["The spectrum is that of independent particles, without local fields or spin–orbit coupling. The free electrons' damping isn't calculated, but taken as 0.1 eV. The transitions between bands are smeared by 0.1 eV, and their lifetimes, which would smooth peaks and dips, are left out.", "A reflectance is a flat surface's at normal incidence, and the colour is that of its mirror reflection in daylight. They and ε are means over polarisations. The film is free-standing and has that mean ε, and the sunlight is AM1.5G. The sphere is far smaller than the wavelength, and a value for a range is a mean over photon energy.", "The lowest plasmon is taken as the first energy at which ε₁ rises through zero with an ε₂ under 2, or under 5 if that zero is sharp. The strongest peak of energy loss can lie far higher. Over 8 eV ε₁ often grazes zero, so the plasmon can be many eV wide, and another zero could have counted. Its energy hasn't been tested against measurement."], "values": {"unscreened_plasma_energy_of_free_electrons_eV": 3.47, "least_unscreened_plasma_energy_over_polarisations_eV": 2.83, "polarisation_of_plasmon_and_onset": "across c", "lowest_plasmon_eV": 21.33, "interband_onset_eV": null, "reflectance_percent": {"450 nm": 59, "550 nm": 61, "633 nm": 61, "650 nm": 62}, "permittivity_at_633_nm": {"ε1": -4.7, "ε2": 26}, "interband_ε2": {"0.5 eV": 33, "0.75 eV": 65, "1 eV": 53, "1.25 eV": 43, "1.5 eV": 47, "2 eV": 26, "3 eV": 14, "5 eV": 6.2}, "plasmonic_quality_−ε1/ε2_at_633_nm": 0.18, "colour_CIELAB": {"L*": 82, "a*": 0, "b*": 1, "C*": 2}, "sunlight_absorbed_by_an_opaque_piece_percent": 37, "daylight_through_a_10_nm_film_percent": 18, "width_of_hyperbolic_range_eV": 0.0, "absorption_of_a_small_sphere_in_water_um2_per_um3": {"400 to 700 nm": 14, "700 to 1350 nm": 3.3}, "mean_interband_ε2_from_800_to_2500_nm": 50}, "structure": {"cell": {"a": 4.062, "c": 19.839}, "sites": [["Pt", "2a", 0, 0, 0], ["Pt", "4d", 0, 0.5, 0.25], ["Pt", "8g", 0, 0.5, 0.0996], ["Ga", "4e", 0, 0, 0.1757], ["Sn", "2b", 0, 0, 0.5]], "relaxed_in": "r²SCAN", "starting_structure": "a calculated one from the Alexandria database"}, "ground_state": {"method": "r²SCAN", "program": "dft", "energy_above_hull_meV_per_atom": 42, "magnetic_order": "none"}, "notes_on_the_results": {"notes": ["The free electrons' plasma energy is 3.47 eV (3.7 across c and 2.8 along c). The plasmon is given for light polarised across c, where the crystal conducts best. That polarisation's ε₁ first rises through zero at 0.46 eV, but with an ε₂ of 39 that is too damped to count as a plasmon. The lowest zero that is sharp, or has little loss, is the plasmon at 21.33 eV.", "Up to 8 eV, the mean ε₂ of the transitions between bands has a local peak of 74 at 0.8 eV. For light polarised across c, the ε₂ of the transitions between bands is already over 1 at 0.3 eV, the lowest energy that is looked at, so no onset is given. A clear window, in which it stays under 1 just above the plasmon, is looked for only where the plasmon lies under 5 eV.", "At 633 nm, depending on the polarisation, it reflects 59% across c and 66% along c, a contrast of 6 points by the unrounded values.", "The absorption of a small sphere of it in water has no strong, clear peak between 0.5 and 5 eV, but rises to 63 μm² per μm³ by 5 eV. The sphere's plasmon needs ε₁ near −3.5 and a small ε₂.", "From 4.68 eV to 5.76 eV, ε₁ is negative for one polarisation and positive for another, and that is the widest of several such stretches. But to count as hyperbolic it has to be larger in size than ε₂ in both, and no such range is 0.05 eV wide. Within that stretch it comes nearest at 4.87 eV, where ε is −0.98 + 6.6i across c and 0.84 + 5.5i along c."]}, "run_times": {"this_property": ["r²SCAN single point with independent-particle optics (10 atoms, 512 k-points, 170 bands, k·p interpolation between the k-points): 2.7 min on 4 vCPUs (AMD EPYC)."]}}